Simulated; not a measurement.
{"formula": "MgNiCo2O6", "space_group": "P-1", "property": "band gap", "method": {"name": "HSE06, without phonons or spin–orbit coupling", "program": "dft", "known_error": "In our tests on 44 magnetic insulators of 3d metals, HSE06 missed the measured gap, mostly an edge of absorption, by 0.7 eV on average, and was usually too wide."}, "notes": ["Whether the gap is direct is judged in the zone of the magnetic cell, which is twice as large as the crystal's primitive cell and folds its bands.", "The remaining notes are on the crystal's structure and ground state.", "The crystal's structure is within 0.1 Å of space group C2/m.", "r²SCAN+U can choose the wrong magnetic order, or give one to a crystal that really has none.", "With a U, an order of the d orbitals can distort a crystal far more than it really does."], "values": {"band_gap_eV": 2.0, "gap_type": "indirect", "least_direct_gap_eV": 2.11, "sizes_of_the_largest_moments_within_atomic_spheres_μB": {"Ni": 1.68, "Co": 0.92}}, "structure": {"cell": {"a": 2.852, "b": 5.914, "c": 6.335, "alpha": 103.28, "beta": 102.42, "gamma": 90.19}, "sites": [["Mg", "1a", 0, 0, 0], ["Ni", "1c", 0, 0.5, 0], ["Co", "2i", 0.32, 0.176, 0.6522], ["O", "2i", 0.1498, 0.6241, 0.3345], ["O", "2i", 0.1789, 0.0417, 0.3454], ["O", "2i", 0.4898, 0.2389, 0.9643]], "relaxed_in": "r²SCAN+U (U = 2.4 eV on Ni and 2.3 eV on Co)", "starting_structure": "a calculated one from the Materials Project"}, "ground_state": {"method": "r²SCAN+U", "program": "dft", "energy_above_hull_meV_per_atom": 133, "band_gap_eV": 1.07, "magnetic_order": "antiferromagnetic"}, "notes_on_the_results": {"notes": ["The remaining notes are on the crystal's structure and ground state.", "The crystal's relaxation began in space group C2/m with 10 atoms in the primitive cell, and didn't keep that symmetry.", "Another structure of this formula, one from the Materials Project in space group Cm, lies 8 meV per atom below the crystal."]}, "run_times": {"this_property": ["HSE06 single point with band energies (20 atoms, 48 k-points, bands at 5 k-points, spin-polarised): 43 s on 16 vCPUs (AMD EPYC)."]}}